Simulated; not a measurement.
{"formula": "MgMnInCl5", "space_group": "C2/c", "property": "altermagnetism and spin splitting", "method": {"name": "r²SCAN+U+rVV10 (U = 1.7 eV on Mn)", "program": "dft", "known_error": "Its classing of a given order agreed with a second analysis for all 137 antiferromagnets in our tests, so it is as sure as the calculated order and structure."}, "notes": ["In the calculated order, spins are opposed in all of the Mn–Mn pairs at 5.29 Å and in none at 6.15 Å. The real crystal's pattern can be another.", "The remaining notes are on the crystal's structure and ground state.", "In our tests on five chlorides and bromides, the gap in r²SCAN with a U was up to 1.5 eV too narrow.", "r²SCAN+U+rVV10 can choose the wrong magnetic order, or give one to a crystal that really has none."], "values": {"is_altermagnet": false, "largest_spin_moment_within_a_sphere_μB": 4.34}, "structure": {"cell": {"a": 8.499, "b": 11.422, "c": 9.144, "beta": 110.34}, "sites": [["Mg", "4a", 0, 0, 0], ["Mn", "4e", 0, 0.3201, 0.25], ["In", "4e", 0, 0.6654, 0.25], ["Cl", "4e", 0, 0.9274, 0.25], ["Cl", "8f", 0.1158, 0.1993, 0.1023], ["Cl", "8f", 0.2002, 0.4283, 0.452]], "relaxed_in": "r²SCAN+U+rVV10 (U = 1.7 eV on Mn)", "starting_structure": "a calculated one from the Alexandria database"}, "ground_state": {"method": "r²SCAN+U+rVV10", "program": "dft", "energy_above_hull_meV_per_atom": 63, "magnetic_order": "antiferromagnetic"}, "notes_on_the_results": {"notes": ["It isn't an altermagnet, since a translation takes one spin's atoms to the other's, which makes the two spins' bands the same at every k-point. None of the orders that were searched is one."]}}